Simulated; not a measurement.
{"material": "amorphous Hf₀.₆Ta₀.₄O₂.₂ on Ga₂AsP", "family": "amorphous insulators on silicon, germanium and other cubic channels", "design": {"channel": "Ga2AsP", "host": "Hf", "guest": "Ta", "share": 0.4, "nitrogen": 0}, "what": "one cell of amorphous Hf₀.₆Ta₀.₄O₂.₂", "formula": "Hf18Ta12O66", "method": "Quenched from the melt with the learned potential PET-MAD, which also gave the vibrations, and relaxed with its cell in r²SCAN (our DFT code). The gap with vibrations is from one snapshot, so its difference from the gap at rest is noisy. A gap is at Γ. It passes over one filled level for every 20 anions, and up to as many empty ones that are spread over fewer than ten atoms. The optical permittivity is from r²SCAN in VASP.", "check_against_measurements": {"summary": "This method failed its check, against internal photoemission from one group on 12 channels and photoemission from seven groups on silicon. Between channels, a change in the insulator's conduction edge over the channel's valence edge was 0.68 eV off (root mean square), where 0.5 was allowed and predicting no change gives 0.70. A change of insulator was 0.69 eV off for electrons, against 0.64, and 0.87 for holes, against 0.92. Without silica, both were about twice as far off as predicting no change. Against internal photoemission, the conduction edges of insulators other than silica lay 0.5 eV too low on silicon, on average, and 0.5 eV too high on germanium. Barriers for holes were 0.7 eV too high on average, and Al₂O₃'s and HfO₂'s on silicon 0.9 to 2.3 eV too high. Nine of the alloy channels weren't compared, SiGe among them. The channel's gap, which the barrier for electrons subtracts, is unchecked, as are the density, the permittivity and the bonds.", "properties": {}}, "caveats": ["By our own rule, a cell is partly crystallised if its cations' strongest Bragg peak is over half a perfect crystal's. Glassy ones have 0.15 to 0.4 of it, and some lie between.", "The hybrid's gaps of these glasses can miss those of real films by about 2 eV either way. Silica's is 9.9 eV against a measured 8.9 (Afanas'ev and Stesmans, 2000)."], "quench_ps": 13.8, "partly_crystallised": false, "density_g_cm3": 7.909, "optical_permittivity_zz": 3.935, "gap_ev": {"r2scan": 4.36, "hse06": 5.263, "dielectric_dependent_pbe0": 6.074, "dielectric_dependent_pbe0_with_vibrations": 6.128}, "cations": {"Hf": {"anions_around": 6.278, "median_bond_angstrom": 2.104}, "Ta": {"anions_around": 5.917, "median_bond_angstrom": 1.994}}, "largest_force_left_ev_angstrom": 0.033, "structure_from_learned_potential": {"lattice_angstrom": [[11.062, 0.0, 0.0], [0.0, 11.062, 0.0], [0.0, 0.0, 11.062]], "sites_fractional": [["Hf", 0.3421, 0.7042, 0.4087], ["O", 0.8903, 0.2006, 0.946], ["O", 0.2052, 0.8352, 0.0652], ["O", 0.2555, 0.3117, 0.9674], ["Hf", 0.4417, 0.214, 0.3123], ["Ta", 0.2145, 0.6846, 0.1425], ["Ta", 0.7463, 0.3325, 0.3002], ["Hf", 0.196, 0.474, 0.8836], ["O", 0.7073, 0.8407, 0.7834], ["O", 0.8637, 0.0538, 0.5183], ["O", 0.5778, 0.9946, 0.6351], ["Ta", 0.1767, 0.5837, 0.5919], ["O", 0.3665, 0.6422, 0.2251], ["O", 0.3583, 0.9723, 0.6706], ["O", 0.0966, 0.8441, 0.7846], ["Ta", 0.7679, 0.6478, 0.7138], ["Ta", 0.2017, 0.1918, 0.8433], ["O", 0.2259, 0.5527, 0.4098], ["Hf", 0.1446, 0.3761, 0.4153], ["O", 0.6352, 0.7625, 0.0611], ["O", 0.8619, 0.7767, 0.6426], ["O", 0.4522, 0.9116, 0.0757], ["O", 0.4717, 0.3711, 0.4218], ["O", 0.104, 0.0855, 0.7431], ["O", 0.5332, 0.2214, 0.7123], ["Hf", 0.1936, 0.9033, 0.648], ["O", 0.3149, 0.2119, 0.7238], ["O", 0.1026, 0.0079, 0.5284], ["Ta", 0.1369, 0.9236, 0.3677], ["Hf", 0.2924, 0.9953, 0.0704], ["Hf", 0.7509, 0.9324, 0.6208], ["O", 0.0925, 0.3232, 0.8067], ["O", 0.8255, 0.5998, 0.1271], ["O", 0.4876, 0.8181, 0.3588], ["Hf", 0.9551, 0.4769, 0.1661], ["Hf", 0.4173, 0.3168, 0.5923], ["O", 0.1853, 0.0134, 0.2405], ["Hf", 0.2328, 0.28, 0.1487], ["O", 0.8272, 0.3413, 0.1554], ["O", 0.3637, 0.3837, 0.1911], ["Hf", 0.4634, 0.6109, 0.7397], ["O", 0.0277, 0.2565, 0.511], ["O", 0.195, 0.7757, 0.3067], ["O", 0.5125, 0.0385, 0.305], ["O", 0.2538, 0.4011, 0.5747], ["O", 0.7597, 0.4417, 0.9416], ["Ta", 0.9605, 0.0852, 0.042], ["O", 0.3555, 0.4849, 0.8024], ["O", 0.8575, 0.6815, 0.866], ["O", 0.6112, 0.6649, 0.6212], ["O", 0.2446, 0.5824, 0.0136], ["O", 0.9238, 0.934, 0.984], ["Ta", 0.9773, 0.1293, 0.6229], ["O", 0.5834, 0.3032, 0.2349], ["Ta", 0.464, 0.0793, 0.7613], ["Hf", 0.9263, 0.8458, 0.8247], ["O", 0.5308, 0.4553, 0.6354], ["O", 0.3026, 0.8963, 0.4654], ["O", 0.8829, 0.005, 0.731], ["O", 0.5614, 0.0144, 0.8804], ["O", 0.3228, 0.0642, 0.8994], ["O", 0.6296, 0.6274, 0.8457], ["O", 0.8536, 0.4876, 0.7268], ["O", 0.7143, 0.3552, 0.4952], ["O", 0.6696, 0.4974, 0.323], ["Ta", 0.7041, 0.5858, 0.0131], ["O", 0.0989, 0.3717, 0.2299], ["Hf", 0.4923, 0.4916, 0.2515], ["Hf", 0.5669, 0.8787, 0.2094], ["Hf", 0.5707, 0.8344, 0.907], ["O", 0.495, 0.5977, 0.4114], ["Hf", 0.8827, 0.4026, 0.5551], ["O", 0.5715, 0.5276, 0.0936], ["O", 0.902, 0.4142, 0.3599], ["O", 0.0673, 0.6205, 0.1837], ["Ta", 0.8186, 0.0082, 0.3369], ["O", 0.2562, 0.2498, 0.3477], ["O", 0.9229, 0.092, 0.201], ["Ta", 0.6234, 0.5157, 0.4983], ["O", 0.8867, 0.2596, 0.6922], ["O", 0.6967, 0.924, 0.4424], ["O", 0.1287, 0.5792, 0.7531], ["O", 0.0387, 0.4977, 0.5348], ["O", 0.4323, 0.1503, 0.4915], ["O", 0.1305, 0.1206, 0.0217], ["Hf", 0.4774, 0.9728, 0.4766], ["O", 0.1431, 0.7494, 0.5535], ["O", 0.0147, 0.4457, 0.9903], ["Hf", 0.9032, 0.3672, 0.8655], ["O", 0.7569, 0.1667, 0.3459], ["O", 0.3489, 0.6548, 0.5982], ["O", 0.4303, 0.7638, 0.8304], ["O", 0.3571, 0.1456, 0.1529], ["O", 0.7328, 0.942, 0.2077], ["O", 0.7858, 0.5692, 0.5399], ["O", 0.9675, 0.9122, 0.3483]]}, "structure_after_r2scan": {"lattice_angstrom": [[11.192, 0.076, 0.334], [0.076, 11.033, -0.0], [0.334, -0.0, 10.961]], "sites_fractional": [["Hf", 0.3441, 0.704, 0.4105], ["O", 0.8937, 0.2018, 0.9455], ["O", 0.2236, 0.8251, 0.062], ["O", 0.243, 0.3013, 0.9675], ["Hf", 0.4476, 0.217, 0.3089], ["Ta", 0.2218, 0.6783, 0.1452], ["Ta", 0.7506, 0.3288, 0.3025], ["Hf", 0.1901, 0.4687, 0.8886], ["O", 0.6941, 0.8357, 0.7744], ["O", 0.861, 0.0605, 0.5155], ["O", 0.5752, 0.9952, 0.6201], ["Ta", 0.1729, 0.5854, 0.5991], ["O", 0.3722, 0.6394, 0.2265], ["O", 0.3567, 0.9692, 0.663], ["O", 0.0889, 0.8444, 0.7856], ["Ta", 0.7572, 0.6492, 0.7124], ["Ta", 0.1918, 0.1839, 0.842], ["O", 0.2307, 0.5544, 0.4142], ["Hf", 0.1495, 0.38, 0.42], ["O", 0.6446, 0.7738, 0.0574], ["O", 0.8619, 0.7739, 0.6445], ["O", 0.4561, 0.914, 0.0777], ["O", 0.4736, 0.3709, 0.4225], ["O", 0.0989, 0.0839, 0.7355], ["O", 0.5272, 0.2229, 0.7121], ["Hf", 0.1886, 0.9089, 0.6467], ["O", 0.3103, 0.205, 0.7201], ["O", 0.0954, 0.0062, 0.5246], ["Ta", 0.1329, 0.9187, 0.3654], ["Hf", 0.2943, 0.995, 0.0685], ["Hf", 0.7495, 0.9315, 0.6159], ["O", 0.0939, 0.3217, 0.8048], ["O", 0.8293, 0.6024, 0.1332], ["O", 0.491, 0.8221, 0.3616], ["Hf", 0.9604, 0.4833, 0.1766], ["Hf", 0.413, 0.3202, 0.5961], ["O", 0.1843, 0.0102, 0.2369], ["Hf", 0.2493, 0.2947, 0.1515], ["O", 0.8448, 0.3383, 0.1601], ["O", 0.3861, 0.3814, 0.1867], ["Hf", 0.4574, 0.6109, 0.7432], ["O", 0.0265, 0.2578, 0.5077], ["O", 0.201, 0.7714, 0.3083], ["O", 0.5151, 0.0416, 0.3049], ["O", 0.2502, 0.4023, 0.5787], ["O", 0.7635, 0.4455, 0.9501], ["Ta", 0.9553, 0.0792, 0.0373], ["O", 0.3497, 0.4793, 0.7984], ["O", 0.8391, 0.6841, 0.8742], ["O", 0.6051, 0.6664, 0.6194], ["O", 0.2497, 0.5565, 0.028], ["O", 0.9071, 0.9316, 0.9814], ["Ta", 0.9714, 0.129, 0.6203], ["O", 0.596, 0.3034, 0.233], ["Ta", 0.4613, 0.0776, 0.7554], ["Hf", 0.9184, 0.8442, 0.8212], ["O", 0.5275, 0.456, 0.6351], ["O", 0.2946, 0.8967, 0.4638], ["O", 0.8773, 0.002, 0.7285], ["O", 0.5563, 0.0109, 0.87], ["O", 0.3236, 0.0625, 0.8945], ["O", 0.6218, 0.6245, 0.8456], ["O", 0.8511, 0.4932, 0.7291], ["O", 0.7167, 0.3573, 0.4973], ["O", 0.6748, 0.4961, 0.3223], ["Ta", 0.7213, 0.6, 0.0132], ["O", 0.1127, 0.3888, 0.2343], ["Hf", 0.5039, 0.4947, 0.2509], ["Hf", 0.572, 0.8854, 0.2077], ["Hf", 0.5603, 0.8319, 0.9099], ["O", 0.4974, 0.5997, 0.4125], ["Hf", 0.8809, 0.4064, 0.5561], ["O", 0.5823, 0.5458, 0.0965], ["O", 0.9029, 0.4208, 0.3609], ["O", 0.0668, 0.6311, 0.1847], ["Ta", 0.8226, 0.0041, 0.3328], ["O", 0.2623, 0.2557, 0.3461], ["O", 0.9337, 0.0894, 0.2025], ["Ta", 0.6234, 0.5185, 0.4984], ["O", 0.8853, 0.2633, 0.6959], ["O", 0.7218, 0.902, 0.4393], ["O", 0.1228, 0.5797, 0.764], ["O", 0.0383, 0.5005, 0.5415], ["O", 0.4238, 0.1544, 0.4909], ["O", 0.1232, 0.0936, 0.0031], ["Hf", 0.4617, 0.9753, 0.4793], ["O", 0.1404, 0.7504, 0.5575], ["O", 0.0134, 0.4496, 0.9914], ["Hf", 0.9048, 0.3701, 0.8688], ["O", 0.7542, 0.1623, 0.3473], ["O", 0.3437, 0.6554, 0.6036], ["O", 0.4221, 0.7609, 0.8404], ["O", 0.3566, 0.1449, 0.1504], ["O", 0.7354, 0.9513, 0.2032], ["O", 0.7826, 0.5709, 0.5402], ["O", 0.9696, 0.9041, 0.3444]]}, "run_times": ["r²SCAN and HSE06 on the channel's crystal in our DFT code (8 atoms): 49 s on 16 vCPUs (AMD EPYC).", "melt, quench and vibrations of the glass with PET-MAD, 6 runs (96 atoms): 2,324 to 2,488 s each on 4 vCPUs (AMD EPYC).", "r²SCAN relaxation of the glass in our DFT code, 6 runs (96 atoms): 133 to 468 s each on 16 vCPUs (AMD EPYC, Intel Xeon).", "levels of the glass in our DFT code, once with HSE06 and twice with dielectric-dependent PBE0, 6 runs (96 atoms): 323 to 641 s each on 16 vCPUs (AMD EPYC, Intel Xeon).", "melt and quench of the insulator on the channel with PET-MAD, 10 runs (212 atoms): 892 to 2,143 s each on 16 vCPUs (AMD EPYC).", "r²SCAN relaxation of the stack in our DFT code, 10 runs (212 atoms): 195 to 753 s each on 16 vCPUs (AMD EPYC, Intel Xeon)."]}